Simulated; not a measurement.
{"formula": "CuSc5S8", "space_group": "F-43m", "property": "effective masses", "method": {"name": "r²SCAN without spin–orbit coupling or phonons, as the bare bands' conductivity masses, averaged over each edge's carriers at 300 K", "program": "The DFT code and BoltzTraP2 26.3.1"}, "notes": ["The distance to the next band is the least at one k-point, among the states within 0.1 eV of the edge.", "The remaining notes are on the crystal's structure and ground state.", "r²SCAN puts Cu's and Ag's filled d levels too high, so such a compound's gap is typically 0.6 to 1.1 eV too narrow, and can close."], "caution": "Some of these results are doubtful; see the notes after them.", "structure": {"cell": {"a": 10.577}, "sites": [["Cu", "4a", 0, 0, 0], ["Sc", "4c", 0.25, 0.25, 0.25], ["Sc", "16e", 0.6304, 0.6304, 0.6304], ["S", "16e", 0.3832, 0.3832, 0.3832], ["S", "16e", 0.8715, 0.8715, 0.8715]], "relaxed_in": "r²SCAN", "starting_structure": "a calculated one from the Alexandria database"}, "values": {"electron_mass_mₑ": 0.73, "electron_density_of_states_mass_mₑ": 1.4, "effective_density_of_conduction_states_at_300_K_per_cm3": 4.1e+19, "conduction_bottom_at": "Γ", "distance_to_the_next_conduction_band_eV": 0.0, "hole_mass_mₑ": 2.4, "hole_density_of_states_mass_mₑ": 6.5, "effective_density_of_valence_states_at_300_K_per_cm3": 4.1e+20, "valence_top_at": "Γ", "distance_to_the_next_valence_band_eV": 0.0}, "ground_state": {"method": "r²SCAN", "program": "dft", "energy_above_hull_meV_per_atom": 40, "magnetic_order": "none"}, "notes_on_the_results": {"notes": ["Two bands meet at the conduction bottom.", "Three bands meet at the valence top.", "The gap of these bands, 1.23 eV, is well under HSE06's with spin–orbit coupling, 2.07, so their edges may be other states than the real ones, or have other shapes."], "on_the_method": {"known_error": "These bands' gap is far from HSE06's, which our tests don't cover, and a light band's mass can then be off by a factor of two or more."}}, "run_times": {"this_property": ["r²SCAN single point with band energies, 2 runs (14 atoms, 3×3×3 k-mesh): 13 s (bands at 16 k-points) and 13 s (bands at 15 k-points) on 4 vCPUs (AMD EPYC).", "r²SCAN single point with band energies, 4 runs (14 atoms, 3×3×3 k-mesh): from 14 s (bands at 81 k-points) to 47 s (bands at 320 k-points) on 16 vCPUs (AMD EPYC), summing to 1.9 min.", "BoltzTraP2, band interpolation and Boltzmann transport (14 atoms, 6 bands, 183 irreducible k-points): 6 s on 4 vCPUs (AMD EPYC).", "Together these used 33 vCPU-minutes."]}}